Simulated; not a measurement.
{"formula": "Ca3Ga2N4", "space_group": "C2/c", "property": "point defect", "of": {"defect": "Ga on N's site", "site": ["N", "8f", 0.1178, 0.325, 0.0185]}, "method": {"name": "HSE06 supercell at one k-point, with the atoms held where r²SCAN left them after a search in PBEsol, and corrected for its size", "program": "VASP 6.6.1, with our DFT code for the band gap and the permittivities, our DFT code for the search for higher spins, and pydefect 0.10.1 for the correction", "known_error": "This sort of defect wasn't checked systematically, but donors' levels deeper than 0.1 eV were 0.3 eV from measured ones on average, and anion vacancies' 0.5 eV."}, "notes": ["The remaining notes are on the crystal's structure and ground state.", "The gap in r²SCAN is typically 20 to 30% too narrow, by our tests."], "caution": "Some of these results are doubtful; see the notes after them.", "structure": {"cell": {"a": 10.628, "b": 8.321, "c": 5.553, "beta": 91.19}, "sites": [["Ca", "4e", 0, 0.1016, 0.25], ["Ca", "8f", 0.1163, 0.3647, 0.5449], ["Ga", "8f", 0.203, 0.1192, 0.9054], ["N", "8f", 0.1178, 0.325, 0.0185], ["N", "8f", 0.158, 0.0812, 0.568]], "relaxed_in": "r²SCAN", "starting_structure": "a measured one from the Crystallography Open Database"}, "values": {"host_band_gap_eV": 3.18, "stable_charges": [4, 1, 0, -1, -2], "further_charges_may_be_stable": true, "transition_levels": [{"charges": "+4/+1", "above_valence_band_eV": null, "below_conduction_band_eV": null}, {"charges": "+1/0", "above_valence_band_eV": 1.27, "below_conduction_band_eV": 1.91}, {"charges": "0/-1", "above_valence_band_eV": 1.78, "below_conduction_band_eV": 1.4}, {"charges": "-1/-2", "above_valence_band_eV": 2.64, "below_conduction_band_eV": 0.54}]}, "ground_state": {"method": "r²SCAN", "program": "our DFT code", "energy_above_hull_meV_per_atom": 0, "magnetic_order": "none"}, "notes_on_the_results": {"notes": ["Charges from +4 to −2 were calculated, in a supercell of 72 atoms whose images lie 10.0 Å apart. There, at one mean-value k-point, away from Γ, VASP relaxed 23 defect structures with PBEsol, and then, with r²SCAN, the best at each charge that the defect held. A relaxation stops, often at its first step in the second functional, once it is predicted to gain under 4 meV more in the first or 8 meV in the second, and that gain is counted. One that runs out of steps may have up to 50 meV left. The size correction (after Kumagai and Oba) uses a static permittivity of 16 to 23 by axis. Of two sites it is on the one that is lowest at a charge of −2, by 1.72 eV in PBEsol. Its other charges were started only there, and on another site its levels may differ.", "VASP then ran HSE06 on eight of the defect's structures and on the perfect cell, with the atoms held. Those are the states that were stable in r²SCAN or might become so, and the hybrid hasn't tested any other charge. The valence-band top is the perfect cell's highest level, moved by r²SCAN's step from its k-point to the true top, and the gap of 3.2 eV is HSE06's by our DFT code.", "As the Fermi level rises through the gap, the defect's charge seems to go from +4 to +1, then 0, then −1, then −2. (+1/0) lies 1.27 eV above the valence-band top and 1.91 eV below the conduction-band bottom. (0/−1) lies 1.78 eV above the valence-band top and 1.40 eV below the conduction-band bottom. (−1/−2) lies 2.64 eV above the valence-band top and 0.54 eV below the conduction-band bottom.", "At a charge of −2, it has 2 Ga at 2.30 to 2.34 Å and 5 Ca at 2.58 to 2.90 Å, where N had 2 Ga at 2.00 to 2.04 Å and 5 Ca at 2.53 to 2.94 Å, and lies 0.3 Å off the site. At a charge of −1, with one unpaired electron and 50% of the atoms' spin on one Ga, it has 2 Ga at 2.31 to 2.35 Å and 5 Ca at 2.63 to 2.93 Å, where N had 2 Ga at 2.00 to 2.04 Å and 5 Ca at 2.53 to 2.94 Å, and lies 0.3 Å off the site. At a charge of 0, with two unpaired electrons and 43% of the atoms' spin on one Ga, it has 2 Ga at 2.40 Å and 5 Ca at 2.62 to 3.03 Å, where N had 2 Ga at 2.00 to 2.04 Å and 5 Ca at 2.53 to 2.94 Å, and lies 0.3 Å off the site. At a charge of +1, with one unpaired electron and 42% of the atoms' spin on one Ga, it has 2 Ga at 2.41 Å and 5 Ca at 2.62 to 3.16 Å, where N had 2 Ga at 2.00 to 2.04 Å and 5 Ca at 2.53 to 2.94 Å, and lies 0.3 Å off the site. At a charge of +4, it has 3 N at 2.02 to 2.23 Å and 1 Ga at 2.45 Å, where N had 2 Ga at 2.00 to 2.04 Å and 4 Ca at 2.53 to 2.65 Å (of which 4 Ca are now 2.81 to 4.35 Å away and 1 Ga is now 2.47 Å away), and lies 1.7 Å off the site, and one Ga atom has moved 1.2 Å away from the defect's site.", "Where a closed shell's last filled and first empty orbitals lay close in energy and were at least partly localised, our DFT code relaxed it in r²SCAN both without spin and as a triplet. For the charge of +2, where they lay 0.74 eV apart, the triplet was then relaxed in VASP too, and there it lies 0.05 eV higher than the closed shell. So the spin at +2 is unsure in r²SCAN. Our DFT code then ran HSE06 on both spins, each held at its own structure in r²SCAN. In HSE06 the triplet at +2 is 0.06 eV higher than the closed shell. That is too near for HSE06 to settle the spin. No state with opposed spins and no net moment was sought.", "No charge more positive than +4 was calculated, though it may reach one, so a level may be missing. Each charge's spin was chosen in PBEsol, unless a triplet was run as above, and at a k-point that splits degenerate levels, so a higher one may be the true one. Only the nearest neighbours are listed, so longer bonds may be left out.", "The study in r²SCAN has these doubts, which the hybrid hasn't tested. A separate search, for the crystal's doping limits, found this defect lower, with a formation energy at the valence-band top of −0.14 eV at a charge of +4 and 1.13 eV at +3, though perhaps on another site. So a stable charge or a level may be missing or wrong here.", "HSE06 often makes so wide a gap too narrow, by a few tenths of an eV or, in the widest, by over 2 eV, so levels may lie further from one edge or both than is given, and one just inside the true gap may be missed.", "At some charges this defect may have a lower structure than the one that is described here, on this site or another. So the values that this is likeliest to change aren't given, and the others are for the structures that were found."]}, "run_times": {"this_property": ["Our DFT code, r²SCAN single point (18 atoms, 36 k-points): 9 s on 4 vCPUs (AMD EPYC).", "Our DFT code, HSE06 single point (18 atoms, 36 k-points): 60 s on 16 vCPUs (AMD EPYC).", "Our DFT code, r²SCAN single point with band energies (18 atoms, 90 k-points, bands at 4 k-points): 18 s on 4 vCPUs (AMD EPYC).", "Our DFT code, r²SCAN DFPT Γ-point phonons, permittivity and Born charges with their ground state (18 atoms, 72 k-points, further k-points of its own for the field's response): 47 s on 16 vCPUs (AMD EPYC).", "pydefect, finite-size charge corrections, 41 runs: 2 to 6 s each on 4 vCPUs, summing to 2.1 min.", "Our DFT code, r²SCAN relaxation of a supercell's atoms, to compare its spins, 2 runs (72 atoms, 1 k-point): 43 s (2 steps) and 2.9 min (spin-polarised, 5 steps) on 4 vCPUs (Intel Xeon).", "Our DFT code, HSE06 single point of a supercell, to compare its spins, 2 runs (72 atoms, 1 k-point): 2.7 min and 11 min (spin-polarised) on 4 vCPUs (Intel Xeon).", "Its runs, timed or not, include those on the perfect crystal, and the semilocal search for the defect's structures."]}}